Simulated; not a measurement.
{"formula": "HoAu", "space_group": "Pm-3m", "property": "plasma frequency and Fermi velocity", "method": {"name": "r²SCAN", "program": "Our DFT code and BoltzTraP2 26.3.1", "known_error": "In our tests on 28 metals, its plasma frequencies missed the measured ones by 13% in the median and were mostly too high, most of all in the magnets Fe and FeSn, at 1.7 and 2.6 times the measured."}, "notes": ["BoltzTraP2 interpolated the bands from 168 irreducible k-points. The sums over the Fermi surface are at 300 K, without spin–orbit coupling. The plasma frequency is Drude's, unscreened. All electrons are taken to have one mean free path λ, which isn't calculated. Correlations that make electrons heavier are left out.", "The remaining notes are on the crystal's structure and ground state.", "A real form can lie above another if it is made at high pressure or temperature. DFT can also misrank two forms, as r²SCAN puts rutile above anatase, and hcp Co above bcc.", "Ho is calculated as trivalent, with its 4f electrons held in the core, so their moment and levels are left out. Its PAW file is pslibrary's, regenerated with an added f projector that was set by agreement with VASP.", "The ground state's values with spin–orbit coupling are our DFT code's without it, plus the changes that VASP finds in r²SCAN, since our DFT code can't add it with our PAW files that hold 4f electrons in the core."], "structure": {"cell": {"a": 3.553}, "sites": [["Ho", "1a", 0, 0, 0], ["Au", "1b", 0.5, 0.5, 0.5]], "relaxed_in": "r²SCAN", "starting_structure": "a measured one from the Crystallography Open Database"}, "values": {"plasma_frequency_eV": 5.74, "rms_fermi_velocity_1e5_m_per_s": 7.86, "resistivity_times_mean_free_path_1e-16_ohm_m2": 12.1}, "ground_state": {"method": "r²SCAN", "program": "our DFT code", "energy_above_hull_meV_per_atom": 36, "magnetic_order_without_4f_moments": "none"}, "notes_on_the_results": {"notes": ["On their own k-mesh, these sums have 0.46 states per eV and atom at the Fermi level.", "The remaining notes are on the crystal's structure and ground state.", "The crystal lies 36 meV per atom above another structure of this formula, one from the Materials Project in space group Cmcm."]}, "run_times": {"this_property": ["Our DFT code, r²SCAN single point with band energies, 3 runs (2 atoms, 11×11×11 k-mesh): from 5 s (bands at 320 k-points) to 6 s (bands at 168 k-points) on 4 vCPUs (AMD EPYC), summing to 17 s.", "BoltzTraP2, band interpolation and Boltzmann transport, 2 runs (2 atoms, 3 bands): 10 s (70 irreducible k-points) and 10 s (168 irreducible k-points) on 4 vCPUs (AMD EPYC).", "Together these used 2.5 vCPU-minutes."]}}